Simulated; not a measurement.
{"series": "Al(acac)I* (acac is acetylacetonate, C5H7O2), on the clean faces of conductors", "what_changes": "the face", "about": "These values are gathered from the members' own records, and the series may have further members that aren't given here. A pair of members is compared in the methods that have both. The methods disagree on it if two put it in opposite orders, each by more than any stated margin, and it's otherwise too close to tell if one is within that margin. Signs are counted likewise. A percentage is null where the mean size is within the margin. Agreement between methods doesn't show that they're right.", "quantities": [{"quantity": "the energy of Al(solid) + 5 CH4(g) + 2 H2O(g) + HI(g) → Al(acac)I* + 9 H2(g), in eV", "methods_and_checks": ["Plane-wave PAW DFT. rev-vdW-DF2 made the structures and vibrations, from starts that learned potentials proposed, and r²SCAN+rVV10, optB88-vdW and RPBE are single points on those structures. optB88-vdW is close kin to rev-vdW-DF2, so their agreement shows little, and RPBE has no dispersion, so it binds large fragments too weakly. A star marks what is adsorbed. Each fragment is alone in its cell on a clean face, where a film that grows is crowded and rough. Energies are electronic, with no zero-point energy unless they say so. Against 9 binding energies of H, O and small molecules on Ru, Rh and Ir, derived from measurements, the mean absolute error was 0.33 eV (29% of the mean size) in rev-vdW-DF2, 0.49 (43%) in r²SCAN+rVV10, 0.33 (29%) in optB88-vdW and 0.29 (25%) in RPBE. In rev-vdW-DF2, all of them were too strong. RPBE's error is mostly that of NH₃ and two alkanes, which it binds too weakly or not at all. In rev-vdW-DF2, 7 differences between them of over 0.2 eV (0.61 on average) were 25% off, and 100% had the right sign. So rev-vdW-DF2 missed our pass mark (0.2 eV and 25%, with differences under 50% off and 85% right in sign). Trends between faces are barely tested. No measured case had a halogen, a precursor or a large ligand, or was on Mo or a compound. In all 26 whole reactions that were checked against tabulated enthalpies (of metal halides, carbonyls and RuO₄), all four methods put the way from the gaseous precursor to the film too far uphill, by a mean 1.6 to 1.9 eV a molecule (47% to 57% of the mean size). Their spread doesn't show this error, and how it's shared among the steps is unknown."], "members": [{"member": "Al₃Sc(111)", "note": "In DFT 2 of its 6 starts didn't stay whole, and the lowest of those became Al(CH3CCHC(CH3)O)I* + O*, so this minimum may be a high and short-lived one, whose energy is no guide to how strongly the face binds it.", "rev-vdW-DF2": 0.97, "r²SCAN+rVV10": 1.47, "optB88-vdW": 0.52, "RPBE": 3.79}, {"member": "CoAl(110)", "note": "It has a pose 0.30 eV lower in rev-vdW-DF2 that counts as broken, though its Al–I distance is only 3.44 Å, so its energy depends on where a bond is taken to end. In DFT 1 of its 6 starts didn't stay whole, and the lowest of those became Al(acac)* + I*, so this minimum may be a high and short-lived one, whose energy is no guide to how strongly the face binds it.", "rev-vdW-DF2": 0.27, "r²SCAN+rVV10": 0.59, "optB88-vdW": -0.1, "RPBE": 2.54}, {"member": "IrAl(110)", "rev-vdW-DF2": 0.07, "r²SCAN+rVV10": 0.29, "optB88-vdW": -0.24, "RPBE": 3.04}, {"member": "NiAl(100)", "rev-vdW-DF2": -0.56, "r²SCAN+rVV10": -0.29, "optB88-vdW": -1.11, "RPBE": 2.26}, {"member": "NiAl(110)", "note": "In DFT 1 of its 6 starts didn't stay whole, and the lowest of those became Al(acac)* + I*, so this minimum may be a high and short-lived one, whose energy is no guide to how strongly the face binds it.", "rev-vdW-DF2": 1.02, "r²SCAN+rVV10": 1.41, "optB88-vdW": 0.59, "RPBE": 3.24}, {"member": "Ni₂Al₃(10-11)", "rev-vdW-DF2": 0.09, "r²SCAN+rVV10": 0.48, "optB88-vdW": -0.45, "RPBE": 2.84}, {"member": "RhAl(110)", "note": "It has a pose 0.22 eV lower in rev-vdW-DF2 that counts as broken, though its Al–I distance is only 3.52 Å, so its energy depends on where a bond is taken to end. In DFT 1 of its 6 starts didn't stay whole, and the lowest of those became Al(acac)* + I*, so this minimum may be a high and short-lived one, whose energy is no guide to how strongly the face binds it.", "rev-vdW-DF2": 0.3, "r²SCAN+rVV10": 0.62, "optB88-vdW": -0.09, "RPBE": 2.56}, {"member": "η₂-CuAl(001)", "rev-vdW-DF2": 0.31, "r²SCAN+rVV10": 0.73, "optB88-vdW": -0.24, "RPBE": 2.88}, {"member": "θ-CuAl₂(001)", "note": "It moves an atom of the slab by 0.79 Å, so it doesn't simply lie on the face as that was cut.", "rev-vdW-DF2": 0.7, "r²SCAN+rVV10": 1.16, "optB88-vdW": 0.13, "RPBE": 3.16}, {"member": "θ-CuAl₂(101)", "rev-vdW-DF2": 1.16, "r²SCAN+rVV10": 1.54, "optB88-vdW": 0.67, "RPBE": 3.77}], "agreement": {"margin": 0.05, "all methods but RPBE": {"on_each_member's_sign": {"agree": 5, "disagree": 5}, "on_each_pair's_order": {"agree": 39, "disagree": 4, "too_close_to_tell": 2}}, "all methods": {"on_each_member's_sign": {"agree": 4, "disagree": 6}, "on_each_pair's_order": {"agree": 33, "disagree": 9, "too_close_to_tell": 3}}, "r²SCAN+rVV10 against rev-vdW-DF2": {"on_each_member's_sign": {"agree": 10, "disagree": 0}, "on_each_pair's_order": {"agree": 40, "disagree": 0, "too_close_to_tell": 5}, "mean_difference": 0.367, "mean_absolute_difference_as_percent_of_the_mean_size": 67.3, "mean_absolute_difference_in_changes_between_members_as_percent_of_their_mean_size": 16.4}, "optB88-vdW against rev-vdW-DF2": {"on_each_member's_sign": {"agree": 5, "disagree": 5}, "on_each_pair's_order": {"agree": 39, "disagree": 0, "too_close_to_tell": 6}, "mean_difference": -0.465, "mean_absolute_difference_as_percent_of_the_mean_size": 85.3, "mean_absolute_difference_in_changes_between_members_as_percent_of_their_mean_size": 17.1}, "RPBE against rev-vdW-DF2": {"on_each_member's_sign": {"agree": 9, "disagree": 1}, "on_each_pair's_order": {"agree": 33, "disagree": 5, "too_close_to_tell": 7}, "mean_difference": 2.58, "mean_absolute_difference_as_percent_of_the_mean_size": 472.5, "mean_absolute_difference_in_changes_between_members_as_percent_of_their_mean_size": 51.5}}}]}